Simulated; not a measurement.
{"formula": "SmCrO4", "space_group": "I4_122", "property": "band gap", "method": {"name": "HSE06, without phonons or spin–orbit coupling", "program": "our DFT code", "known_error": "In our tests on 44 magnetic insulators of 3d metals, HSE06 missed the measured gap, mostly an edge of absorption, by 0.7 eV on average, and was usually too wide."}, "notes": ["The least direct gap is taken within one spin.", "HSE06's band edges were sought on its k-mesh, at points where the ground state's bands lie at or near their edges, and where its own levels pointed to a narrower gap. So a place that symmetry doesn't fix is usually taken from those bands, and is only rough.", "Real 4f levels can lie within the gap, and absorb light below it.", "HSE06 can hold up moments and open a false gap in a compound that is really a metal, as many with one d electron or a mixed valence are.", "Coordinates of k are in the reciprocal axes of the conventional cell.", "The remaining notes are on the crystal's structure and ground state.", "Sm is calculated as trivalent, with its 4f electrons held in the core, so their moment and levels are left out. Its PAW file is pslibrary's, regenerated with an added f projector that was set by agreement with VASP.", "Sm's empty 4f level may really lie below the conduction band, and narrow the gap.", "r²SCAN+U can choose the wrong magnetic order, or give one to a crystal that really has none.", "With a U, an order of the d orbitals can distort a crystal far more than it really does."], "structure": {"cell": {"a": 7.25, "c": 6.336}, "sites": [["Sm", "4a", 0, 0, 0], ["Cr", "4b", 0, 0, 0.5], ["O", "16g", 0.0052, 0.1799, 0.3291]], "relaxed_in": "r²SCAN+U (U = 1 eV on Cr)", "starting_structure": "a measured one from the Crystallography Open Database"}, "values": {"band_gap_eV": 2.07, "gap_type": "indirect", "valence_top_at": "near k = (0.41, 0.41, 0.44)", "conduction_bottom_at": "Γ", "least_direct_gap_eV": 2.28, "least_direct_gap_at": "near k = (0.22, 0.22, 0)", "sizes_of_the_largest_moments_within_atomic_spheres_μB": {"Cr": 0.78}}, "ground_state": {"method": "r²SCAN+U", "program": "our DFT code", "energy_above_hull_meV_per_atom": 0, "band_gap_eV": 0.4, "magnetic_order_without_4f_moments": "ferromagnetic"}, "notes_on_the_results": {"notes": ["Both edges belong to the majority spin.", "The remaining notes are on the crystal's structure and ground state.", "The crystal's structure is within 0.1 Å of space group I4_1/amd.", "The crystal's relaxation began in space group I4_1/amd with 12 atoms in the primitive cell, and didn't keep that symmetry."]}, "run_times": {"this_property": ["Our DFT code, HSE06 single point with band energies (12 atoms, 45 k-points, bands at 7 k-points, spin-polarised): 13 min on 16 vCPUs (AMD EPYC)."]}}